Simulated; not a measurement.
{"material": "Ga0.75Sc0.25N with Al on 50% of the cation sites, stress-free", "series": ["Ga0.75Sc0.25N with n Al on cation sites, in a cell of 48 formula units, stress-free: the number n changes"], "method": "Plane-wave PAW DFT in our DFT code, with static nuclei, in a neutral periodic cell of 48 formula units, Al24Sc12Ga12N48. Structures were searched with the learned potential PET-MAD, which also proposed the steps, and relaxed on r²SCAN+rVV10's forces at the k-point (¼, ¼, ¼). Values in r²SCAN, PBEsol and LDA are each relaxed again in that functional, on its own lattice, and HSE06's are single points on the r²SCAN+rVV10 structures. Energies, gaps and charges are taken on four k-points that include Γ, after a search for lower electronic states, which also tries spin in the main method, and in the others if the gap is narrow. A gap is between the last filled and the first empty level there, a defect's included. The smooth cutoff is centred at 570 eV, or 510 eV in HSE06. The cell's size and c/a are free, and it keeps its hexagonal or cubic shape. The cations are in one fixed quasi-random arrangement. Coordinations are Hoppe's effective ones, with their weighted bond lengths. The layered structure is the wurtzite's own cell, relaxed with each column's mean buckling held at zero, so it needn't be a minimum. Rock salt and zinc blende have a quasi-random arrangement of their own. Two cells' levels are lined up by the mean electrostatic potential at their N atoms. There is no vibrational, surface or interface energy.", "known_errors": ["The checks against measurements give mean differences, for r²SCAN+rVV10 unless another method is named. Our marks were set beforehand. A value's is in brackets, and changes between compositions or stresses have to be within 50% of their size, with 80% going the right way.", "The lattice constant a, against AlScN and GaScN films: 0.8% off on 13 values (mark 1%); the changes are 31% off; 9 of 9 go the right way. This met our marks.", "The ratio c/a, against AlScN, AlBN, GaScN and ZnMgO films: 0.9% off on 20 values (mark 1.5%); the changes are 33% off; 12 of 12 go the right way. This met our marks.", "The HSE06 gap, against AlScN, AlBN, AlYN and ZnMgO films: 12% off on 13 values (mark 10%); the changes are 39% off; 7 of 8 go the right way. This missed our marks.", "The dopant's share past which rock salt is lower than wurtzite, against where it first appears in films: 33% off on 4 values (mark 25%). This missed our marks. It's 49% against 35 to 40% in AlScN, 37% against 58% in ZnMgO, and 19% against 30% in AlCrN.", "Other dopants weren't checked, nor the effects of vacancies or strain.", "VASP's r²SCAN+rVV10 differs by 1% on 7 energies (of 339 meV per formula unit on average).", "In undoped crystals, on 33 energies (of 350 meV per formula unit on average), the differences from the RPA are 3% for r²SCAN+rVV10, 5% for r²SCAN, 9% for PBEsol, 6% for LDA and 4% for HSE06.", "A doped cell's stress-free phases are searched twice, the second time harder. So a lower form may remain.", "Another quasi-random arrangement of the dopants changed 36 energies between phases by 5% on average, and 27 meV per formula unit at most."], "energy_over_the_wurtzite_phase_meV_per_formula_unit": {"layered hexagonal (held flat)": {"r²SCAN+rVV10": 172.1, "r²SCAN": 183.2, "PBEsol": 140.2, "LDA": 135.9, "HSE06": 173.8, "methods_agree_on_the_sign": "yes"}, "rock salt": {"r²SCAN+rVV10": 279.6, "r²SCAN": 328.1, "PBEsol": 213.2, "LDA": 198.3, "HSE06": 301.2, "methods_agree_on_the_sign": "yes"}, "zinc blende": {"r²SCAN+rVV10": 76.2, "r²SCAN": 75.6, "PBEsol": 70.2, "LDA": 71.9, "HSE06": 80.5, "methods_agree_on_the_sign": "yes"}}, "lowest_of_these": {"r²SCAN+rVV10": "wurtzite", "r²SCAN": "wurtzite", "PBEsol": "wurtzite", "LDA": "wurtzite", "HSE06": "wurtzite"}, "changes": {"from": "GaN with Sc on 25% of the cation sites, stress-free", "the layered hexagonal (held flat) phase's energy over the wurtzite phase's, in meV per formula unit": {"r²SCAN+rVV10": -96.1, "r²SCAN": -95.6, "PBEsol": -108.1, "LDA": -116.2, "HSE06": -102.3, "methods_agree_on_the_sign": "yes"}, "the rock salt phase's energy over the wurtzite phase's, in meV per formula unit": {"r²SCAN+rVV10": -192.8, "r²SCAN": -200.7, "PBEsol": -233.6, "LDA": -245.3, "HSE06": -235.6, "methods_agree_on_the_sign": "yes"}, "the zinc blende phase's energy over the wurtzite phase's, in meV per formula unit": {"r²SCAN+rVV10": 24.3, "r²SCAN": 24.0, "PBEsol": 23.4, "LDA": 24.8, "HSE06": 23.9, "methods_agree_on_the_sign": "yes"}, "the wurtzite phase's gap, in eV": {"r²SCAN+rVV10": 0.99, "r²SCAN": 1.01, "PBEsol": 0.89, "LDA": 0.86, "HSE06": 0.94, "methods_agree_on_the_sign": "yes"}, "the wurtzite phase's last filled and first empty levels, in eV": {"HSE06": [-0.6, 0.35]}}, "phases": {"wurtzite": {"search": "PET-MAD relaxed 51 starts, of which 51 kept this phase, and r²SCAN+rVV10 refined 2.", "r²SCAN+rVV10": {"a_A": 3.236, "c_A": 5.065, "c_over_a": 1.565, "mean_u": 0.3883, "least_and_most_buckling_of_a_column_A": [0.39, 0.66], "volume_per_cation_site_A3": 22.96, "by_element": {"Al": {"coordination": 4.0, "bond_A": 1.902, "bader_charge_e": 2.5}, "Ga": {"coordination": 4.0, "bond_A": 1.955, "bader_charge_e": 1.64}, "Sc": {"coordination": 4.0, "bond_A": 2.074, "bader_charge_e": 1.89}, "N": {"coordination": 3.8, "bond_A": 1.945, "bader_charge_e": -2.13}}}, "r²SCAN": {"a_A": 3.24, "c_A": 5.077}, "PBEsol": {"a_A": 3.239, "c_A": 5.064}, "LDA": {"a_A": 3.214, "c_A": 5.017}, "gap_eV": {"r²SCAN+rVV10": 3.82, "r²SCAN": 3.84, "PBEsol": 3.27, "LDA": 3.45, "HSE06": 4.6}}, "layered hexagonal (held flat)": {"r²SCAN+rVV10": {"a_A": 3.402, "c_A": 4.346, "c_over_a": 1.277, "mean_u": 0.5, "least_and_most_buckling_of_a_column_A": [0.0, 0.0], "volume_per_cation_site_A3": 21.79, "by_element": {"Al": {"coordination": 4.5, "bond_A": 1.963, "bader_charge_e": 2.51}, "Ga": {"coordination": 4.4, "bond_A": 2.005, "bader_charge_e": 1.68}, "Sc": {"coordination": 4.8, "bond_A": 2.112, "bader_charge_e": 1.89}, "N": {"coordination": 4.4, "bond_A": 2.005, "bader_charge_e": -2.15}}}, "r²SCAN": {"a_A": 3.406, "c_A": 4.357}, "PBEsol": {"a_A": 3.408, "c_A": 4.34}, "LDA": {"a_A": 3.381, "c_A": 4.297}, "gap_eV": {"r²SCAN+rVV10": 2.43, "r²SCAN": 2.44, "PBEsol": 2.03, "LDA": 1.99, "HSE06": 3.29}, "last_filled_and_first_empty_levels'_shifts_from_the_wurtzite_phase_eV": {"HSE06": [1.16, -0.15]}}, "rock salt": {"search": "PET-MAD relaxed 51 starts, of which 51 kept this phase, and r²SCAN+rVV10 refined 2.", "r²SCAN+rVV10": {"a_A": 4.211, "volume_per_cation_site_A3": 18.67, "by_element": {"Al": {"coordination": 5.9, "bond_A": 2.066, "bader_charge_e": 2.52}, "Sc": {"coordination": 5.9, "bond_A": 2.165, "bader_charge_e": 1.9}, "Ga": {"coordination": 5.8, "bond_A": 2.103, "bader_charge_e": 1.73}, "N": {"coordination": 5.8, "bond_A": 2.096, "bader_charge_e": -2.17}}}, "r²SCAN": {"a_A": 4.218}, "PBEsol": {"a_A": 4.213}, "LDA": {"a_A": 4.178}, "gap_eV": {"r²SCAN+rVV10": 2.4, "r²SCAN": 2.42, "PBEsol": 1.91, "LDA": 1.87, "HSE06": 3.24}, "last_filled_and_first_empty_levels'_shifts_from_the_wurtzite_phase_eV": {"HSE06": [0.85, -0.51]}}, "zinc blende": {"search": "PET-MAD relaxed 51 starts, of which 51 kept this phase, and r²SCAN+rVV10 refined 2.", "r²SCAN+rVV10": {"a_A": 4.521, "volume_per_cation_site_A3": 23.09, "by_element": {"Al": {"coordination": 4.0, "bond_A": 1.905, "bader_charge_e": 2.49}, "Sc": {"coordination": 4.0, "bond_A": 2.067, "bader_charge_e": 1.87}, "Ga": {"coordination": 4.0, "bond_A": 1.961, "bader_charge_e": 1.61}, "N": {"coordination": 3.9, "bond_A": 1.947, "bader_charge_e": -2.11}}}, "r²SCAN": {"a_A": 4.528}, "PBEsol": {"a_A": 4.524}, "LDA": {"a_A": 4.486}, "gap_eV": {"r²SCAN+rVV10": 3.37, "r²SCAN": 3.4, "PBEsol": 2.91, "LDA": 2.91, "HSE06": 4.13}, "last_filled_and_first_empty_levels'_shifts_from_the_wurtzite_phase_eV": {"HSE06": [-0.14, -0.61]}}}, "r²SCAN+rVV10_structure_of_the_wurtzite_phase": {"cell_A": [[9.707, 0.0, 0.0], [0.0, 11.208, 0.0], [0.0, 0.0, 10.129]], "fractional_positions": {"Al": "0.9986 0.0063 0.0003; 0.1613 0.2501 0.9999; 0.9923 0.0022 0.5027; 0.1535 0.2526 0.5032; 0.9942 0.1704 0.7517; 0.1572 0.4155 0.7505; 0.0009 0.6701 0.2558; 0.9930 0.4978 0.5053; 0.9902 0.6629 0.7472; 0.3309 0.1743 0.2619; 0.5058 0.4100 0.2581; 0.5090 0.2489 0.4998; 0.5081 0.9214 0.2576; 0.5056 0.9141 0.7460; 0.8358 0.2486 0.9961; 0.6747 0.9985 0.5042; 0.8338 0.2499 0.5058; 0.6746 0.1654 0.7463; 0.8363 0.4167 0.7515; 0.6673 0.5002 0.9980; 0.8369 0.9183 0.2552; 0.6770 0.5003 0.5054; 0.8344 0.7503 0.5016; 0.6772 0.6689 0.7523", "Ga": "0.9988 0.1643 0.2519; 0.1612 0.4124 0.2513; 0.9982 0.4977 0.9983; 0.1574 0.9193 0.2550; 0.1552 0.7518 0.5064; 0.1600 0.9214 0.7490; 0.3324 0.4943 0.0064; 0.5030 0.7485 0.9969; 0.5118 0.7509 0.5051; 0.6698 0.1619 0.2568; 0.8375 0.7492 0.0026; 0.8385 0.9150 0.7483", "Sc": "0.1550 0.7514 0.9914; 0.3320 0.0016 0.0076; 0.5034 0.2534 0.0014; 0.3332 0.9971 0.4832; 0.3285 0.1657 0.7365; 0.5051 0.4179 0.7396; 0.3317 0.6716 0.2454; 0.3281 0.4937 0.4861; 0.3332 0.6674 0.7414; 0.6735 0.9970 0.9935; 0.8353 0.4136 0.2459; 0.6683 0.6692 0.2437", "N": "0.9947 0.0013 0.1888; 0.1669 0.2461 0.1899; 0.9950 0.1649 0.4456; 0.1434 0.4101 0.4419; 0.9970 0.0096 0.6890; 0.1465 0.2563 0.6890; 0.9985 0.1691 0.9409; 0.1642 0.4122 0.9411; 0.0089 0.5115 0.1900; 0.1538 0.7561 0.1965; 0.9933 0.6611 0.4443; 0.1456 0.9154 0.4462; 0.9974 0.4999 0.6937; 0.1476 0.7529 0.7015; 0.9858 0.6566 0.9312; 0.1555 0.9287 0.9409; 0.3371 0.0065 0.2237; 0.4985 0.2470 0.2095; 0.3291 0.1857 0.4526; 0.5201 0.4121 0.4485; 0.3375 0.9850 0.6903; 0.5150 0.2412 0.6867; 0.3230 0.1744 0.9423; 0.5036 0.4275 0.9429; 0.3385 0.4857 0.2082; 0.5002 0.7680 0.1886; 0.3327 0.6785 0.4560; 0.5205 0.9142 0.4425; 0.3175 0.4907 0.6887; 0.5195 0.7523 0.6967; 0.3364 0.6606 0.9527; 0.4990 0.9098 0.9314; 0.6710 0.9962 0.2004; 0.8331 0.2391 0.1833; 0.6724 0.1631 0.4506; 0.8335 0.4133 0.4521; 0.6689 0.0007 0.6942; 0.8337 0.2522 0.6936; 0.6791 0.1713 0.9320; 0.8292 0.4127 0.9437; 0.6554 0.4928 0.1845; 0.8473 0.7580 0.1958; 0.6755 0.6620 0.4481; 0.8349 0.9154 0.4448; 0.6846 0.5089 0.6926; 0.8351 0.7494 0.6887; 0.6715 0.6639 0.9445; 0.8508 0.9120 0.9398"}}, "run_times": ["one phase's search with PET-MAD, and its r²SCAN+rVV10 relaxations in our DFT code, 6 runs (96 atoms): 74 to 194 s each on 8 vCPUs (AMD EPYC).", "one route's r²SCAN+rVV10 relaxations and elastic bands in our DFT code, with starts and steps from PET-MAD (96 atoms): 427 s on 8 vCPUs (AMD EPYC).", "r²SCAN+rVV10 single points in our DFT code, with a search for lower electronic states and Bader charges (96 atoms): 1,197 s on 8 vCPUs (Intel Xeon).", "the phases, bands and saddle relaxed again in r²SCAN, in our DFT code, with steps from PET-MAD (96 atoms): 404 s on 8 vCPUs (AMD EPYC).", "r²SCAN single points in our DFT code, with a search for lower electronic states (96 atoms): 464 s on 8 vCPUs (Intel Xeon).", "the phases, bands and saddle relaxed again in PBEsol, in our DFT code, with steps from PET-MAD (96 atoms): 672 s on 8 vCPUs (Intel Xeon).", "PBEsol single points in our DFT code, with a search for lower electronic states (96 atoms): 58 s on 8 vCPUs (AMD EPYC).", "the phases, bands and saddle relaxed again in LDA, in our DFT code, with steps from PET-MAD (96 atoms): 379 s on 8 vCPUs (AMD EPYC).", "LDA single points in our DFT code, with a search for lower electronic states (96 atoms): 140 s on 8 vCPUs (Intel Xeon).", "HSE06 single points in our DFT code, with a search for lower electronic states (96 atoms): 963 s on 16 vCPUs (AMD EPYC)."]}